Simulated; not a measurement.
{"formula": "Hf4ZrCu", "space_group": "P4/mmm", "property": "relaxed structure and formation energy", "method": {"name": "r²SCAN", "program": "dft", "known_error": "On alloys and other crystals with few anions or none in our tests, it missed measured formation enthalpies by 0.05 eV per atom and volumes by 1.5% on average. Its competing phases and elements may have used any of our builds. Put on one zero, their energies agreed within 0.13 meV per atom in nine of ten, but about one magnetic run in fifty ended in another state."}, "notes": ["A learned potential took the relaxation's first steps, and DFT finished it. No distortion of lower symmetry was looked for, except any that an order of spins or orbitals brings, so the crystal may be unstable against one.", "The values with spin–orbit coupling rest on a further run, with no atom moved. All the others leave it out.", "The hull is built from a list of measured and predicted phases of these elements, in the same method. Most of those were relaxed by a learned potential and then loosely by DFT, which in a few left the potential's cell as it was.", "In our tests the cohesive energies of 22 transition metals missed by 0.4 eV per atom on average, and a compound carries its elements' errors in proportion.", "The states at the Fermi level are averaged over about 0.1 eV.", "A label such as Hf1 counts that element's sites, in the structure's order.", "The formation energy is relative to hcp Hf, ω-Zr (lower in r²SCAN than its usual form) and fcc Cu.", "Our list of phases has no other structure of this formula, so none was compared."], "values": {"formation_energy_eV_per_atom": -0.033, "energy_above_hull_meV_per_atom": 51, "cohesive_energy_eV_per_atom": 5.87, "band_gap_eV": 0.0, "states_at_fermi_level_per_eV_per_atom": 0.95, "unenhanced_sommerfeld_coefficient_mJ_per_K2_per_mol_of_atoms": 2.23, "density_g_per_cm3": 11.65, "volume_Å3_per_atom": 20.64, "magnetic_order": "none", "formation_energy_with_spin_orbit_eV_per_atom": -0.037, "band_gap_with_spin_orbit_eV": 0.0, "states_at_fermi_level_with_spin_orbit_per_eV_per_atom": 0.94, "dimensions_of_bonding": 3, "is_polar": false, "nearest_neighbours_Å": {"Hf–Cu": 2.83, "Hf–Hf": 3.09, "Zr–Zr": 3.15}, "neighbours": {"Hf1": "4 Cu at 2.83 Å and 9 Hf (4 at 3.09, 4 at 3.15 and 1 at 3.47 Å)", "Hf2": "8 Hf (4 at 3.09 and 4 at 3.15 Å) and 4 Zr at 3.24 Å [cuboctahedron]", "Zr": "4 Zr at 3.15 Å and 8 Hf at 3.24 Å [cuboctahedron]", "Cu": "8 Hf at 2.83 Å and 4 Cu at 3.15 Å [distorted cuboctahedron]"}, "lowest_mixture_of_other_formulas": [{"formula": "Hf2Cu", "space_group": "I4/mmm", "share_of_atoms": 0.5, "formation_energy_eV_per_atom": -0.153, "structure_is_from": "the Materials Project"}, {"formula": "HfZr2", "space_group": "P6/mmm", "share_of_atoms": 0.25, "formation_energy_eV_per_atom": -0.03, "structure_is_from": "OQMD"}, {"formula": "Hf", "share_of_atoms": 0.25}], "energy_above_that_mixture_meV_per_atom": 51}, "structure": {"cell": {"a": 3.151, "c": 12.472}, "sites": [["Hf", "2g", 0, 0, 0.3607], ["Hf", "2h", 0.5, 0.5, 0.189], ["Zr", "1a", 0, 0, 0], ["Cu", "1d", 0.5, 0.5, 0.5]], "relaxed_in": "r²SCAN", "before_relaxation": {"source": "a calculated one from the Alexandria database", "space_group": "P4/mmm", "cell": {"a": 3.17, "c": 12.438}, "sites": [["Hf", "2g", 0, 0, 0.359], ["Hf", "2h", 0.5, 0.5, 0.1871], ["Zr", "1a", 0, 0, 0], ["Cu", "1d", 0.5, 0.5, 0.5]]}}, "notes_on_the_results": {"notes": ["No lower state came from starting with parallel or opposed spins."]}, "run_times": {"relaxation_and_ground_state": ["The learned potential PET-MAD, first guess at the structure, which DFT may not use (6 atoms): 17 s on 4 vCPUs (AMD EPYC).", "r²SCAN single point, 16 runs: from 12 s (6 atoms, 72 k-points, spin-polarised) to 50 s (12 atoms, 128 k-points, spin-polarised, light settings) on 4 vCPUs (AMD EPYC), summing to 6.7 min.", "r²SCAN relaxation (6 atoms, 288 k-points, 5 steps): 20 s on 4 vCPUs (AMD EPYC).", "r²SCAN relaxation (6 atoms, 726 k-points, 4 steps): 13 s on 16 vCPUs (AMD EPYC).", "r²SCAN single point with band energies (6 atoms, 392 k-points, bands at 198 k-points): 29 s on 4 vCPUs (AMD EPYC).", "r²SCAN single point with density of states (6 atoms, 243 k-points, 1,944-point k-mesh for the density of states): 24 s on 4 vCPUs (AMD EPYC).", "r²SCAN+SOC single point with density of states (6 atoms, 243 k-points, 1,944-point k-mesh for the density of states): 18 s on 16 vCPUs (AMD EPYC).", "Together these used 41 vCPU-minutes."]}}